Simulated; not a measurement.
{"formula": "Ag2Cu2O3", "space_group": "I4_1/amd", "property": "surface energy and band edges", "of": {"face": "(1 1 2)", "termination": "half a plane of AgCuO2, with AgCuO at 1.66 Å beneath it as cut"}, "method": {"name": "r²SCAN on a slab, with HSE06 for the band edges that are marked so", "program": "dft", "known_error": "Magnets with a gap are untested, and on ten faces of other crystals ionisation energies were on average 0.8 eV too low in r²SCAN and 0.4 eV off in HSE06, and up to 1.7 and 1.1 too low."}, "notes": ["The slab was started in the crystal's magnetic order, and no other was tried at the face.", "The band edges are the crystal's own, and leave out the face's states in the gap.", "The moments are sizes, for each element's outermost atoms, however deep those lie. Each is within a sphere whose radius is about 0.4 of its atom's shortest bond, so a change in that bond at the face changes the value by that alone.", "The cut leaves half of one plane on each side, and a face that ends in a whole plane can have very different values.", "The slab's atoms weren't shaken in DFT, so any distortion that orders the orbitals at the face may have been missed. In our tests with a U on six faces whose ions have a choice of orbitals, shaking lowered two surface energies, by 12 and 23%.", "The slab is bare and stoichiometric. A learned potential (PET-OMat) chose its cut and starting positions, from which r²SCAN relaxed it, with its middle held. A reconstruction may have been missed.", "The remaining notes are on the crystal's structure and ground state.", "r²SCAN binds monovalent Cu in oxides too weakly against divalent Cu and the metal, by about 0.1 eV for each Cu atom in our test against measurement. So it makes Cu₂O unstable against CuO and Cu, though the real one is stable.", "r²SCAN can choose the wrong magnetic order, or give one to a crystal that really has none."], "caution": "Some of these results are doubtful; see the notes after them.", "structure": {"origin_choice": 2, "cell": {"a": 5.871, "c": 10.718}, "sites": [["Ag", "8c", 0, 0, 0], ["Cu", "8d", 0, 0, 0.5], ["O", "4b", 0, 0.25, 0.375], ["O", "8e", 0, 0.25, 0.1372]], "relaxed_in": "r²SCAN", "starting_structure": "a measured one from the Crystallography Open Database", "slab": {"atoms": 84, "thickness_A": 19.8, "surface_cell": {"a": 6.8, "b": 8.22, "gamma": 90.0}}}, "values": {"surface_energy_J_per_m2": 0.95, "ionisation_energy_eV": 5.37, "electron_affinity_eV": 4.58, "ionisation_energy_hse06_eV": 6.23, "electron_affinity_hse06_eV": 3.95, "gap_at_face_eV": 0.5, "empty_surface_states_below_conduction_bottom_eV": 0.29, "tensile_surface_stress_averaged_over_directions_N_per_m": 0.7, "outer_atoms_move_out_from_slab_middle_A": {"O": {"least": -0.13, "greatest": -0.02}, "Cu": -0.29, "Ag": -0.08}, "moment_within_spheres_of_topmost_atoms_μB": {"Cu": 0.49}, "their_moment_within_spheres_in_the_crystal_μB": {"Cu": 0.58}}, "ground_state": {"method": "r²SCAN", "program": "dft", "energy_above_hull_meV_per_atom": 8, "magnetic_order": "antiferromagnetic"}, "notes_on_the_results": {"notes": ["Those differ slightly, which adds to the error of any difference between the runs, and can by itself fail a check.", "The cut breaks 7.2 Cu–O (1.91 to 1.99 Å) and 3.6 Ag–O (2.08 Å) bonds per nm², besides 7.2 Ag–Cu (2.93 to 2.94 Å) and 3.6 Ag–Ag (2.95 Å) contacts, for the two new faces together.", "The remaining notes are on the crystal's structure and ground state.", "In its magnetic order, a distortion strains the crystal by up to 1.0% and shifts atoms by up to 0.02 Å, which is averaged out in the structure that is given.", "Without a U, the gap in r²SCAN of a compound with moments on an open d shell can be several times too narrow."]}, "run_times": {"this_property": ["The learned potential PET-OMat, first guess at the structure, which DFT may not use (28 atoms): 12 s on 4 vCPUs (AMD EPYC).", "The learned potential PET-OMat, screening and relaxations of candidate slabs, 4 runs: from 86 s (at most 96 atoms, 1 face) to 5.6 min (at most 148 atoms, 4 faces) on 16 vCPUs (AMD EPYC), summing to 13 min.", "r²SCAN single point, 14 runs (spin-polarised): from 51 s (28 atoms, 112 k-points) to 25 min (112 atoms, 48 k-points, cell with vacuum) on 16 vCPUs (Intel Xeon), summing to 1.7 h.", "r²SCAN single point, 3 runs (spin-polarised): from 1.8 min (28 atoms, 105 k-points) to 3.2 min (56 atoms, 20 k-points, cell with vacuum) on 4 vCPUs, summing to 6.8 min.", "r²SCAN single point, 2 runs (84 atoms, spin-polarised, cell with vacuum): 10 s (15 k-points) and 19 s (48 k-points) on one H100 GPU.", "r²SCAN single point (112 atoms, 48 k-points, spin-polarised, cell with vacuum): 11 min on 32 vCPUs (Intel Xeon).", "r²SCAN relaxation in a fixed cell (84 atoms, 12 k-points, spin-polarised, cell with vacuum, 5 steps): 12 s on one H100 GPU.", "r²SCAN relaxation in a fixed cell, 6 runs (spin-polarised, cell with vacuum): from 80 s (56 atoms, 12 k-points, 6 steps) to 14 min (112 atoms, 12 k-points, 7 steps) on 16 vCPUs, summing to 34 min.", "r²SCAN relaxation in a fixed cell (112 atoms, 24 k-points, spin-polarised, cell with vacuum, 5 steps): 10 min on 32 vCPUs (Intel Xeon).", "HSE06 single point with band energies (28 atoms, 3×3×3 k-mesh, bands at 1 k-point, spin-polarised): 44 s on 32 vCPUs (AMD EPYC).", "r²SCAN single point with band energies (28 atoms, 3×3×3 k-mesh, bands at 1 k-point, spin-polarised): 41 s on 4 vCPUs (Intel Xeon).", "r²SCAN single point with band energies, 4 runs (spin-polarised): from 22 s (28 atoms, 64 k-points, bands at 1 k-point) to 13 min (112 atoms, 15 k-points, bands at 17 k-points, cell with vacuum) on 16 vCPUs (Intel Xeon), summing to 33 min.", "HSE06 single point, with its SCF unconverged (84 atoms, 6 k-points, spin-polarised, cell with vacuum): 36 min on 32 vCPUs (Intel Xeon).", "HSE06 single point, unfinished (84 atoms, 6 k-points, spin-polarised, cell with vacuum): 20 h on 32 vCPUs (Intel Xeon).", "r²SCAN relaxation in a fixed cell, with its SCF unconverged (84 atoms, 12 k-points, spin-polarised, cell with vacuum, 6 steps): 3.6 h on 16 vCPUs (Intel Xeon).", "r²SCAN relaxation in a fixed cell (84 atoms, 12 k-points, spin-polarised, cell with vacuum, 25 steps): 55 min on one H100 GPU.", "HSE06 single point, 3 runs (spin-polarised, cell with vacuum): from 8.5 min (56 atoms, 4 k-points) to 32 min (84 atoms, 6 k-points) on 16 vCPUs (Intel Xeon), summing to 52 min.", "Together these used 791 vCPU-hours and 56 min of an H100.", "These runs were for 4 cuts of its faces together."]}}